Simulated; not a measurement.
{"formula": "Tl2AcScTe4", "space_group": "P2/m", "property": "refractive index and optical absorption", "method": {"name": "r²SCAN+rVV10 by independent particles, moved to HSE06's gap, without excitons, local fields, phonons or spin–orbit coupling", "program": "dft", "known_error": "In our tests on 54 crystals with direct gaps over 1.2 eV, it missed the refractive index measured below the gap by 3% on average, while Abbe numbers were about a quarter too high, and absorption near the edge was often only half the measured."}, "notes": ["If p, d or f levels of Tl and Te form a band edge, spin–orbit coupling mixes them, which can brighten a weak or forbidden transition, though not one that parity forbids, and can shrink the spread between polarisations.", "Coordinates of k are in the reciprocal axes of the conventional cell.", "The remaining notes are on the crystal's structure and ground state.", "Without spin–orbit coupling, a narrow gap in r²SCAN+rVV10 of a compound of Sb, Te, Hg or Tl can be too wide as well as too narrow.", "With spin–orbit coupling a gap in r²SCAN+rVV10 is usually too narrow, so it needn't be nearer the real one than the gap without."], "caution": "Some of these results are doubtful; see the notes after them.", "structure": {"cell": {"a": 7.86, "b": 4.499, "c": 8.428, "beta": 107.6}, "sites": [["Tl", "1a", 0, 0, 0], ["Tl", "1e", 0.5, 0.5, 0], ["Sc", "1f", 0, 0.5, 0.5], ["Ac", "1g", 0.5, 0, 0.5], ["Te", "2m", 0.211, 0, 0.7104], ["Te", "2n", 0.2304, 0.5, 0.2756]], "relaxed_in": "r²SCAN+rVV10", "starting_structure": "a calculated one from the Alexandria database"}, "values": {"refractive_index_at_long_wavelengths": 3.03, "electronic_permittivity": 9.17, "refractive_index_at_589_nm": 3.7, "refractive_index_at_589_nm_by_polarisation": {"along b": 3.65, "at 33° from a": 3.65, "at 15° from c": 3.82}, "birefringence_at_long_wavelengths": 0.081, "birefringence_at_589_nm": 0.173, "abbe_number": null, "onset_of_direct_absorption_at_1_per_μm_eV": 1.86, "onset_above_band_gap_eV": 1.06, "onset_of_direct_absorption_at_10_per_μm_eV": 2.41, "direct_absorption_at_589_nm_per_μm": 4.4, "efficiency_of_an_ideal_solar_cell_0.5_μm_thick_by_direct_absorption_percent": 9.7}, "ground_state": {"method": "r²SCAN+rVV10", "program": "dft", "energy_above_hull_meV_per_atom": 57, "magnetic_order": "none"}, "notes_on_the_results": {"notes": ["Every transition is moved up by 0.34 eV, which makes the least direct gap 1.05 eV, as in HSE06. The band gap in HSE06 is 0.80 eV, and without phonons nothing is absorbed between the two.", "The transition across r²SCAN+rVV10's least direct gap, at the zone-boundary point k = (0, 0, 0.5), is weak: its Kane energy 2|p|²/m is 0.02 eV, as a mean over polarisations. The first transition at that point whose mean Kane energy is 1 eV or more lies 1.31 eV higher.", "Direct absorption that is under 1 per μm, but can still matter in a thick piece, begins at the least direct gap of 1.05 eV.", "Some polarisation reaches 1 per μm at 1.72 eV, and at 2.06 eV all of them do, a spread of 0.34 eV. The first polarisation lies along b and the last nearly perpendicular to the bc plane, 90° apart.", "Up to 8 eV, the mean ε₂, smoothed by 0.1 eV, has a peak of 16 at 4.5 eV.", "Light of 589 nm lies above the direct gap, so the index there is the real part of a complex one, which we haven't tested and which can change fast with the wavelength. The mean index rises by 0.6555 from 656 to 486 nm, for an Abbe number of 4.1, which doesn't count, since the crystal absorbs at or near those wavelengths.", "Sunlight (AM1.5G) offers 54.4 mA/cm² above the band gap of 0.80 eV, of which a film 500 nm thick on a mirror, with no reflection at its front, absorbs 21.4 by direct transitions. With only the radiative loss of a perfect absorber with that gap, a film's efficiency would be 9.7%.", "Spin–orbit coupling, which is left out, narrows the least direct gap by 0.13 eV, and may move the onsets by as much.", "The onsets share the error of HSE06's gap. In our tests on 27 semiconductors to which it gave under 1 eV, HSE06 missed the measured gap by 0.2 eV on average."]}, "run_times": {"this_property": ["HSE06 single point with band energies (8 atoms, 54 k-points, bands at 9 k-points): 26 s on 32 vCPUs (Intel Xeon).", "r²SCAN+rVV10 single point with independent-particle optics, 2 runs (8 atoms, 120 k-points): 97 s (1 k-point for the optics, 32 empty bands) and 30 min (66 empty bands, k·p interpolation between the k-points) on 4 vCPUs (Intel Xeon).", "Together these used 2.3 vCPU-hours."]}}